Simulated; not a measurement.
{"material": "amorphous Co₇₅Hf₁₉Ga₆", "nominal_atomic_percent": {"Co": 75.0, "Ga": 6.0, "Hf": 19.0}, "how_its_cells_were_made": "The learned potential PET-OMat-S 1.0 cooled 4 melts of about 100 atoms (starting temperature 1700 to 2200 K) at 13 to 18 K/ps, with its pressure corrected to DFT's, to 45% of their starting temperature, and then to 300 K in a few ps. VASP, in r²SCAN at one k-point, with collinear spin from a ferromagnetic start, then relaxed each glass's atoms and volume at 0 K. So fast a quench leaves more disorder than a real glass has, and the composition may really crystallise or unmix.", "cell": "Number 4 of 4. One cell's values scatter about the glass's.", "atoms_in_the_cell": {"Co": 76, "Ga": 6, "Hf": 19}, "structure": {"method": "A learned potential's quench, relaxed in r²SCAN by VASP.", "cubic_cell_side_angstrom": 10.928, "positions_angstrom": {"Co": [[3.29, 8.97, 2.63], [3.28, 2.51, 4.92], [1.27, 1.63, 6.66], [2.44, 5.02, 10.32], [9.1, 4.76, 1.5], [9.16, 6.71, 10.82], [1.79, 9.89, 6.88], [10.79, 1.14, 0.1], [9.38, 3.61, 4.27], [5.91, 10.78, 6.43], [9.27, 1.24, 4.01], [10.89, 10.86, 5.18], [10.46, 2.9, 1.8], [7.71, 3.71, 5.93], [8.79, 7.89, 7.01], [10.49, 8.6, 5.57], [1.23, 5.79, 8.26], [3.93, 9.38, 5.55], [5.06, 0.69, 4.4], [5.41, 2.26, 6.17], [9.62, 1.75, 6.26], [5.32, 6.59, 7.92], [6.67, 6.45, 0.48], [7.9, 5.66, 7.28], [5.05, 1.24, 8.5], [2.15, 8.99, 9.27], [0.46, 8.0, 7.65], [0.11, 5.0, 3.45], [1.84, 8.4, 4.86], [1.76, 7.04, 2.9], [7.43, 9.52, 8.39], [8.96, 10.79, 9.92], [9.52, 8.55, 9.14], [5.06, 5.25, 10.13], [1.8, 2.64, 2.5], [6.32, 8.31, 6.7], [5.52, 7.9, 9.95], [7.46, 7.11, 8.98], [7.53, 4.83, 3.56], [0.87, 9.35, 2.94], [3.44, 2.72, 7.32], [3.47, 4.96, 8.16], [9.37, 9.7, 3.36], [4.02, 7.24, 4.12], [4.18, 1.26, 0.09], [4.44, 4.51, 5.94], [6.04, 1.75, 1.54], [1.46, 4.76, 1.46], [3.86, 1.73, 2.69], [10.13, 10.37, 7.52], [5.97, 2.73, 10.27], [10.51, 7.5, 3.56], [4.77, 10.63, 2.01], [0.79, 6.22, 5.36], [1.72, 2.61, 0.06], [3.74, 3.13, 9.6], [0.03, 6.58, 1.37], [3.61, 0.56, 6.52], [7.73, 8.56, 10.82], [5.54, 3.33, 3.87], [2.03, 4.33, 6.29], [6.72, 4.25, 1.21], [1.59, 3.42, 8.57], [0.3, 10.16, 9.63], [3.29, 7.06, 9.35], [8.81, 0.62, 1.55], [7.56, 9.58, 1.91], [8.66, 3.58, 8.38], [7.8, 4.95, 9.95], [9.77, 6.22, 8.54], [5.63, 8.37, 1.39], [7.32, 1.62, 5.16], [1.71, 8.44, 0.72], [3.9, 9.39, 0.0], [7.07, 0.43, 3.22], [0.55, 7.25, 10.02]], "Ga": [[0.66, 2.65, 4.6], [0.07, 0.65, 2.61], [5.5, 5.83, 2.72], [7.94, 2.68, 2.62], [9.11, 6.08, 5.07], [10.49, 1.82, 8.63]], "Hf": [[4.12, 3.72, 1.2], [3.13, 6.97, 6.59], [5.85, 9.08, 3.94], [5.99, 3.99, 8.02], [4.47, 9.49, 8.19], [10.71, 4.43, 10.21], [2.15, 0.03, 1.04], [10.15, 9.21, 0.89], [2.35, 0.82, 8.95], [6.35, 10.78, 10.6], [6.25, 6.16, 5.36], [8.28, 10.11, 5.65], [3.56, 6.78, 1.03], [2.36, 0.16, 4.23], [7.66, 1.25, 7.92], [8.41, 2.44, 10.78], [2.83, 4.85, 3.83], [8.2, 7.12, 2.51], [10.47, 4.2, 6.81]]}}, "density": {"method": "The volume that VASP's r²SCAN gave after the learned potential's quench.", "known_error": "Against 31 measured amorphous metals it was 3% high on average, and its root-mean-square error in a change was 9%.", "g_per_cm3": 10.5}}